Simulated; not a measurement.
{"formula": "C10H12F6O6", "space_group": "P2_1/c", "property": "band gap", "method": {"name": "HSE06, without phonons or spin–orbit coupling, but for the values that name the coupling", "program": "dft", "known_error": "In our tests on crystals of molecules or rare-gas atoms, HSE06's gap was 2 to 4.6 eV narrower than our G₀W₀'s and 3.8 narrower than one measured band gap, though 0.3 above one edge of absorption."}, "notes": ["HSE06's band edges were sought on its k-mesh, at points where the ground state's bands lie at or near their edges, and where its own levels pointed to a narrower gap. So a place that symmetry doesn't fix is usually taken from those bands, and is only rough.", "Coordinates of k are in the reciprocal axes of the conventional cell."], "structure": {"cell": {"a": 6.997, "b": 4.917, "c": 17.996, "beta": 99.98}, "sites": [["C", "4e", 0.0758, 0.0191, 0.1089], ["C", "4e", 0.0927, 0.5324, 0.5276], ["C", "4e", 0.1697, 0.1075, 0.82], ["C", "4e", 0.3243, 0.1776, 0.3155], ["C", "4e", 0.4299, 0.0993, 0.3944], ["H", "4e", 0.028, 0.2254, 0.1187], ["H", "4e", 0.1337, 0.7448, 0.5215], ["H", "4e", 0.2117, 0.523, 0.6471], ["H", "4e", 0.2127, 0.0914, 0.015], ["H", "4e", 0.2509, -0.0057, 0.2902], ["H", "4e", 0.4773, 0.6239, 0.2454], ["O", "4e", 0.0686, 0.172, 0.8728], ["O", "4e", 0.1488, 0.5921, 0.2802], ["O", "4e", 0.4586, 0.2196, 0.7736], ["F", "4e", 0.3231, 0.5617, 0.9312], ["F", "4e", 0.4057, 0.037, 0.6102], ["F", "4e", 0.4801, 0.1789, 0.937]], "relaxed_in": "r²SCAN+rVV10", "starting_structure": "a measured one from the Crystallography Open Database"}, "values": {"band_gap_eV": 7.22, "gap_type": "indirect", "valence_top_at": "zone-boundary point k = (0.5, 0, 0)", "conduction_bottom_at": "near k = (0.5, 0.43, 0)", "least_direct_gap_eV": 7.26, "least_direct_gap_at": "near k = (0.5, 0.4, 0)", "band_gap_with_spin_orbit_eV": 7.22}, "ground_state": {"method": "r²SCAN+rVV10", "program": "dft", "energy_above_hull_meV_per_atom": 234, "band_gap_eV": 5.85, "magnetic_order": "none"}, "notes_on_the_results": {"notes": ["Spin–orbit coupling doesn't change the gap in r²SCAN on this structure, and so is taken not to change HSE06's.", "The remaining notes are on the crystal's structure and ground state.", "Its volume ends 6% smaller than in the measured structure from which it began. The calculation leaves out thermal and zero-point expansion."]}, "run_times": {"this_property": ["HSE06 single point with band energies (68 atoms, 12 k-points, bands at 9 k-points): 78 s on 16 vCPUs (Intel Xeon).", "r²SCAN single point, 2 runs (68 atoms): 12 s (18 k-points) and 20 s (72 k-points) on 16 vCPUs.", "r²SCAN single point with band energies, 2 runs (68 atoms, 18 k-points): 16 s (bands at 58 k-points) and 16 s (bands at 35 k-points) on 16 vCPUs (AMD EPYC).", "r²SCAN+SOC single point with band energies (68 atoms, 18 k-points, with a search for the band edges over many further k-points): 33 s on 16 vCPUs (AMD EPYC).", "Together these used 47 vCPU-minutes.", "Of these, the runs added for a study of the band edges with spin–orbit coupling (methods run: r²SCAN, r²SCAN+SOC) used 26 vCPU-minutes.", "A calculation may also rest on runs that weren't added for it."]}}